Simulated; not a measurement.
{"formula": "TiGeO4", "space_group": "P2_1/c", "property": "point defect", "of": {"defect": "interstitial Ge"}, "method": {"name": "r²SCAN supercell at one k-point, searched from several starting structures in PBEsol, relaxed in VASP, given its energies by single points in our DFT code, corrected for its size, and set against HSE06's band edges", "program": "VASP 6.6.1 for the supercells' structures, with our DFT code for their energies, our DFT code for the band edges and the permittivity, and pydefect 0.10.1 for the correction", "known_error": "This sort of defect wasn't checked systematically, but donors' levels deeper than 0.1 eV were 0.4 eV from measured ones on average, and anion vacancies' 0.6 eV; formation energies were 0.5 eV off for Schottky and Frenkel pairs, nearly all in halides, and a like calculation of neutral oxygen vacancies was 0.8 eV off. All those tests but the oxygen vacancies' had VASP's energies for the supercells, and not our DFT code's. The cells weren't relaxed again in our DFT code, which would usually change the energies only slightly. A capture's relaxation and emission peak are more sensitive to that."}, "notes": ["Charges from +4 to 0 were calculated, in a supercell of 96 atoms whose images lie 10.7 Å apart. There, at one mean-value k-point, away from Γ, VASP relaxed 19 defect structures with PBEsol, and then, with r²SCAN, the best at each charge that the defect held. A relaxation stops, often at its first step in the second functional, once it is predicted to gain under 4 meV more in the first or 8 meV in the second, and that gain is counted. One that runs out of steps may have up to 50 meV left. The size correction (after Kumagai and Oba) uses a static permittivity of 33 to 188 by axis.", "The remaining notes are on the crystal's structure and ground state.", "The gap in r²SCAN is typically 20 to 30% too narrow, by our tests."], "caution": "Some of these results are doubtful; see the notes after them.", "structure": {"cell": {"a": 5.373, "b": 4.492, "c": 5.347, "beta": 113.47}, "sites": [["Ti", "2a", 0, 0, 0], ["Ge", "2d", 0.5, 0, 0.5], ["O", "4e", 0.1603, 0.1864, 0.3554], ["O", "4e", 0.3534, 0.7023, 0.6571]], "relaxed_in": "r²SCAN", "starting_structure": "a calculated one from the Alexandria database"}, "values": {"host_band_gap_eV": 3.22, "stable_charges": [4, 3, 2, 1], "further_charges_may_be_stable": true, "transition_levels": [{"charges": "+4/+3", "above_valence_band_eV": 2.94, "below_conduction_band_eV": 0.28, "kind": "electron localised at the defect"}, {"charges": "+3/+2", "above_valence_band_eV": null, "below_conduction_band_eV": null}, {"charges": "+2/+1", "above_valence_band_eV": null, "below_conduction_band_eV": null}], "formation_energy_with_fermi_level_at_valence_band_top_eV": {"+4": -8.11, "+3": -5.17, "+2": -1.99, "+1": null}, "formation_energy_with_fermi_level_in_mid_gap_eV": -1.66, "growth_for_these_energies": {"favours_the_defect": "most", "chemical_potentials_from_elements_at_0_K_eV": {"Ge": 0.0}, "in_equilibrium_with": ["the phases into which the crystal would decompose, in its place", "elemental Ge"]}, "opposite_growth": {"chemical_potentials_from_elements_at_0_K_eV": {"Ge": -3.25}, "in_equilibrium_with": ["the phases into which the crystal would decompose, in its place", "O₂ gas at 1000 K and 1 bar", "solid GeO₂ from the Materials Project"], "adds_to_formation_energy_eV": 3.25}, "unpaired_electrons": {"+4": 0, "+3": 1, "+2": 0}, "capture_of_a_carrier": {"charge_before": 3, "captures": "hole", "zero_phonon_line_eV": 2.94, "relaxation_energy_eV": 0.74, "mean_phonon_energy_meV": 85, "huang_rhys_factor": 8.7, "classical_barrier_to_nonradiative_capture_eV": 1.64, "emission_peak_if_radiative_eV": 2.2, "emission_width_at_300_K_eV": 0.61}}, "ground_state": {"method": "r²SCAN", "program": "our DFT code", "energy_above_hull_meV_per_atom": 46, "magnetic_order": "none"}, "notes_on_the_results": {"notes": ["Aligned by the mean electrostatic potential, HSE06's valence-band top lies 0.76 eV below r²SCAN's, and its conduction-band bottom 0.53 eV above r²SCAN's, whose gap is 1.93 eV with the supercell's settings. Unless it is said below, a deep level stays put while those edges move, so its depth changes by that edge's shift.", "The formation energies and levels are from single points in our DFT code with r²SCAN, at the same k-point, on the structures that VASP relaxed: the perfect cell's and the defect's at charges of +4, +3, +2 and 0, and also as the trapped electron distorts it. The elements' energies are our DFT code's too, as the chemical potentials are. The structures, the spins, the orbitals that decide which states count, the band masses and the relaxation that follows a capture are VASP's. So are r²SCAN's own gap and band edges above.", "At the level (+4/+3) the electron is localised on a single Ti (one with 6 O neighbours). Its energy is taken from the orbital that it fills, in the distorted cell with that orbital empty, since r²SCAN would spread it out, and moves with the conduction-band bottom from r²SCAN to HSE06. The level (+3/+2) isn't settled, since if the localised electron comes out too deep, it comes out too near the conduction band. The crossing (+4/+2) doesn't depend on that, and lies 3.06 eV above the valence-band top. The level (+2/+1) isn't settled: at a charge of +1, its electron might trap itself in so polar a crystal, and no distortion that would trap it was calculated. It isn't known whether the defect can turn negative.", "At a charge of +2, it has 4 O at 1.77 to 1.95 Å, and one Ge atom has moved 1.1 Å away from it. At a charge of +4, it has 6 O at 1.78 to 1.96 Å. At a charge of +3 the defect has the localised electron. 86% of its orbital is on one Ti. The Ti's 6 bonds to O, of 1.88 to 2.12 Å, lengthen by between 0.02 and 0.10 Å.", "These energies put the crystal 46 meV per atom above its competing phases of other formulas, so it is taken as level with them, which narrows the chemical potentials' range or fixes them.", "At a charge of +3 the defect can capture a hole from the valence-band top, which frees 2.94 eV. The atoms then move, by 1.3 amu^½ Å in mass-weighted distance, and give 0.74 eV to phonons, so the emission peaks at 2.20 eV. Of that relaxation, 0.38 eV is the correction for the cell's size, mostly for the ions' polarisation beyond it. The motion and its forces are only those within the cell. By the forces that set off that motion, the phonons' mean energy is 85 meV, and so the Huang–Rhys factor is 8.7. That makes the band 0.59 eV wide at half its height in the cold, and 0.61 eV at 300 K. The two states' parabolas cross 1.6 eV up, which is the classical barrier to capture without light. Any error in HSE06's gap passes into these energies. Stiff modes rule the phonons' mean energy, so the Huang–Rhys factor is a lower bound. In our tests in GaN, this method's emission peaks were 0.15 to 0.9 eV too low.", "These further numbers aren't settled. With a calculated band mass of 1.3 free-electron masses, a hydrogen-like model would bind the electron at a charge of +1 by under 0.01 eV.", "Whether a charge more negative than +1 is stable isn't known, since that turns on an energy that this method can't give.", "These numbers aren't settled, and are only for information. With the Fermi level at the valence-band top, the formation energy came out at 1.23 eV or less at a charge of +1 and 4.45 eV or less at 0. A bound isn't a run's energy, but that of the next charge with a weakly bound carrier added. Counted from the valence-band top, the runs put the level (+3/+2) at 3.18 eV.", "O₂ is taken as no richer than at 1000 K and 1 bar, and all else is at 0 K. With the Fermi level less than 2.03 eV above the valence-band top its energy is below zero, so it would form until it had pushed the Fermi level back.", "The charge +3 is stable by only 0.12 eV, which is within this method's error, so it may not be stable at all. Only its likeliest places were calculated, so a lower one may have been missed. Only the nearest neighbours are listed, so longer bonds may be left out. In such a compound of Ti, HSE06's gap may be too wide as well as too narrow, and the levels' depths err with it. The edges' error also passes into the formation energies of charged states, and of those with a shallow or localised carrier."]}, "run_times": {"this_property": ["Our DFT code, r²SCAN single point (12 atoms, 72 k-points): 7 s on 4 vCPUs (Intel Xeon).", "Our DFT code, HSE06 single point with band energies (12 atoms, 90 k-points, bands at 1 k-point): 43 s on 16 vCPUs (Intel Xeon).", "Our DFT code, r²SCAN single point with band energies (12 atoms, 160 k-points, bands at 4 k-points): 13 s on 4 vCPUs (Intel Xeon).", "Our DFT code, r²SCAN DFPT Γ-point phonons, permittivity and Born charges with their ground state (12 atoms, 120 k-points, further k-points of its own for the field's response): 38 s on 16 vCPUs (AMD EPYC).", "Our DFT code, r²SCAN DFPT Γ-point phonons with their ground state (12 atoms, 480 k-points): 62 s on 16 vCPUs (AMD EPYC).", "pydefect, finite-size charge corrections, 25 runs: 2 to 4 s each on 4 vCPUs, summing to 61 s.", "Our DFT code, r²SCAN single point, 6 runs (1 k-point): from 28 s (97 atoms, charged cell) to 2.5 min (96 atoms) on 4 vCPUs (Intel Xeon), summing to 5.1 min.", "Our DFT code, r²SCAN single point with band energies (12 atoms, 160 k-points, bands at 18 k-points): 21 s on 4 vCPUs (Intel Xeon).", "Its runs, timed or not, include those on the perfect crystal, and any on an element, but not those behind its hull of competing phases."]}}